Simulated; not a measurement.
{"formula": "Mg2HfO4", "space_group": "C2/m", "property": "point defect", "of": {"defect": "Mg vacancy"}, "method": {"name": "r²SCAN supercell at one k-point, searched from several starting structures in PBEsol, corrected for its size, and set against HSE06's band edges", "program": "VASP 6.6.1, with our DFT code for the band edges and the permittivity, and pydefect 0.10.1 for the correction", "known_error": "This sort of defect wasn't checked systematically, but donors' levels deeper than 0.1 eV were 0.4 eV from measured ones on average, and anion vacancies' 0.6 eV, and localised holes were up to 0.8 eV too deep; formation energies were 0.5 eV off for Schottky and Frenkel pairs, nearly all in halides, and a like calculation of neutral oxygen vacancies was 0.8 eV off."}, "notes": ["Charges from +4 to −2 were calculated, in a supercell of 63 atoms whose images lie 9.8 Å apart. There, at one mean-value k-point, away from Γ, VASP relaxed 59 defect structures with PBEsol, and then, with r²SCAN, the best at each charge that the defect held. A relaxation stops, often at its first step in the second functional, once it is predicted to gain under 4 meV more in the first or 8 meV in the second, and that gain is counted. One that runs out of steps may have up to 50 meV left. The size correction (after Kumagai and Oba) uses a static permittivity of 5.6 to 19.1 by axis.", "At a charge of 0 or above, the vacancy's holes can bond the anions around it in many ways. So further starting structures brought those anions together, or moved one towards the empty site. The most promising new structures, if any, were also relaxed in r²SCAN, and count where it finds them clearly lower. A still lower one isn't ruled out.", "The remaining notes are on the crystal's structure and ground state.", "The gap in r²SCAN is typically 20 to 30% too narrow, by our tests."], "caution": "Some of these results are doubtful; see the notes after them.", "values": {"host_band_gap_eV": 5.49, "stable_charges": null, "transition_levels": [{"charges": "0/-1", "above_valence_band_eV": null, "below_conduction_band_eV": null}, {"charges": "-1/-2", "above_valence_band_eV": 1.97, "below_conduction_band_eV": 3.52, "kind": "hole localised at the defect"}], "formation_energy_with_fermi_level_at_valence_band_top_eV": {"+3": 1.77, "+2": 2.41, "0": null, "-1": 4.92, "-2": 6.89}, "formation_energy_with_fermi_level_in_mid_gap_eV": 1.4, "growth_for_these_energies": {"favours_the_defect": "most", "chemical_potentials_from_elements_at_0_K_eV": {"Mg": -4.85}, "in_equilibrium_with": ["the phases into which the crystal would decompose, in its place", "O₂ gas at 1000 K and 1 bar", "solid MgO from the Materials Project"]}, "opposite_growth": {"chemical_potentials_from_elements_at_0_K_eV": {"Mg": -0.28}, "in_equilibrium_with": ["the phases into which the crystal would decompose, in its place", "solid HfO₂ from the Materials Project", "solid MgO from the Materials Project", "solid Hf₆O (structure by analogy)"], "adds_to_formation_energy_eV": 4.57}, "unpaired_electrons": {"-1": 1, "-2": 0}, "capture_of_a_carrier": {"charge_before": -1, "captures": "electron", "zero_phonon_line_eV": 3.52, "relaxation_energy_eV": 1.48, "mean_phonon_energy_meV": 53, "huang_rhys_factor": 28.2, "classical_barrier_to_nonradiative_capture_eV": 0.7, "emission_peak_if_radiative_eV": 2.04, "emission_width_at_300_K_eV": 0.75}}, "structure": {"cell": {"a": 10.979, "b": 3.302, "c": 5.133, "beta": 106.39}, "sites": [["Mg", "4i", 0.3538, 0, 0.4777], ["Hf", "2a", 0, 0, 0], ["O", "4i", 0.1628, 0, 0.3217], ["O", "4i", 0.4478, 0, 0.2057]], "relaxed_in": "r²SCAN", "starting_structure": "a calculated one from the Alexandria database"}, "ground_state": {"method": "r²SCAN", "program": "our DFT code", "energy_above_hull_meV_per_atom": 90, "magnetic_order": "none"}, "notes_on_the_results": {"notes": ["Aligned by the mean electrostatic potential, HSE06's valence-band top lies 0.76 eV below r²SCAN's, and its conduction-band bottom 0.26 eV above r²SCAN's, whose gap is 4.46 eV with the supercell's settings. These values leave out spin–orbit coupling, which hardly changes the ground state's gap. Unless it is said below, a deep level stays put while those edges move, so its depth changes by that edge's shift.", "The level (0/−1) isn't given: a further hole may well be held like the one before it, but this method can't show how deeply. At the level (−1/−2) the hole is localised on a single O (one with 1 Hf and 2 Mg neighbours). Its energy is taken from the orbital that it empties, in the distorted cell with that orbital filled, since r²SCAN would spread it out, and moves with the valence-band top from r²SCAN to HSE06.", "At a charge of −2, its 5 nearest O (at first 1.96 to 2.32 Å away) move about 0.2 Å outwards. At a charge of +2, one O atom nearby moves 2.1 Å, into the empty site, and then has 2 O at 1.48 Å. At a charge of +3, with one unpaired electron and 60% of the atoms' spin on one O, one O atom nearby moves 2.2 Å, into the empty site, and then has 2 O at 1.43 to 1.46 Å. At a charge of −1 the defect has the localised hole. 84% of its orbital is on one O. The O's 2 bonds to Mg, of 1.93 to 1.96 Å, lengthen by 0.10 Å, and its bond to Hf, of 1.96 Å, lengthens by 0.23 Å.", "These energies put the crystal 90 meV per atom above its competing phases of other formulas, so it is taken as level with them, which narrows the chemical potentials' range or fixes them.", "At a charge of −1 the defect can capture an electron from the conduction-band bottom, which frees 3.52 eV. The atoms then move, by 2.7 amu^½ Å in mass-weighted distance, and give 1.48 eV to phonons, so the emission peaks at 2.04 eV. Of that relaxation, 0.50 eV is the correction for the cell's size, mostly for the ions' polarisation beyond it. The motion and its forces are only those within the cell. By the forces that set off that motion, the phonons' mean energy is 53 meV, and so the Huang–Rhys factor is 28. That makes the band 0.66 eV wide at half its height in the cold, and 0.75 eV at 300 K. The two states' parabolas cross 0.70 eV up, which is the classical barrier to capture without light. Any error in HSE06's gap passes into these energies. Stiff modes rule the phonons' mean energy, so the Huang–Rhys factor is a lower bound. The electron is taken from its band's edge, though by this method it first traps itself in this crystal, by 0.19 eV, which would lower the zero-phonon line by as much. In our tests in GaN, this method's emission peaks were 0.15 to 0.9 eV too low.", "These further numbers aren't settled. By r²SCAN's own states, at +4, +3, +2, +1, 0, −1 and −2, without the trapped one, (+2/−2) lies 1.12 eV above the valence-band top, and the metastable (0/−1) lies 1.23 eV above the valence-band top. A carrier in a wide orbital is counted from its band edge there, and moves with it from r²SCAN to HSE06. The energy of so spread a hole depends on the cell. At its one k-point, the perfect crystal's highest filled level lies 0.18 eV below the valence-band top.", "By this method a hole also traps itself in the perfect crystal, by 0.77 eV, so no more than the rest of its depth binds it to the defect. Whether a charge more positive than 0 is stable isn't known, since that turns on an energy that this method can't give.", "These numbers aren't settled, and are only for information. The charges that came out stable are +3, +2, −1 and −2. With the Fermi level at the valence-band top, the formation energy came out at 3.66 eV at a charge of +1 and 4.83 eV or less at 0. A bound isn't a run's energy, but that of the next charge with a weakly bound carrier added. Counted from the valence-band top, the runs put the level (+3/+2) at 0.64 eV and the level (+2/−1) at 0.84 eV.", "O₂ is taken as no richer than at 1000 K and 1 bar, and all else is at 0 K. With the Fermi level less than 2.04 eV below the conduction-band bottom its energy is below zero, so it would form until it had pushed the Fermi level back. No growth is in equilibrium with so unstable a crystal. Its own atoms' chemical potentials are on average 0.09 eV higher than those that are used, and one element's may be many times that, which would shift the formation energies, but not the levels.", "Only the nearest neighbours are listed, so longer bonds may be left out. HSE06 often makes so wide a gap too narrow, by a few tenths of an eV or, in the widest, by over 2 eV, so levels may lie further from one edge or both than is given, and one just inside the true gap may be missed. The edges' error also passes into the formation energies of charged states, and of those with a shallow or localised carrier."]}, "run_times": {"this_property": ["Our DFT code, r²SCAN single point (7 atoms, 120 k-points): 6 s on 4 vCPUs (AMD EPYC).", "Our DFT code, HSE06 single point with band energies (7 atoms, 72 k-points, bands at 1 k-point): 24 s on 16 vCPUs (AMD EPYC).", "Our DFT code, r²SCAN single point with band energies (7 atoms, 225 k-points, bands at 4 k-points): 8 s on 4 vCPUs (AMD EPYC).", "Our DFT code, r²SCAN DFPT Γ-point phonons, permittivity and Born charges with their ground state (7 atoms, 120 k-points, further k-points of its own for the field's response): 14 s on 16 vCPUs (AMD EPYC).", "pydefect, finite-size charge corrections, 62 runs: 2 to 4 s each on 4 vCPUs (AMD EPYC), summing to 2.5 min.", "Its runs, timed or not, include those on the perfect crystal, and any on an element, but not those behind its hull of competing phases."]}}